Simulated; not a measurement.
{"formula": "Hg3TeS2", "space_group": "Cc", "property": "Seebeck coefficient against doping and temperature", "of": {"carriers": "holes"}, "method": {"name": "Boltzmann equation at a constant relaxation time, on HSE06's bands with spin–orbit coupling, as our own script fitted them to its levels and r²SCAN's", "program": "The DFT code and BoltzTraP2 26.3.1", "known_error": "In our tests on five undoped semimetals at 300 K, it had the wrong sign in two, and missed the measured coefficients by 8 to 79 μV/K, while it gave another, Fe₂VAl, a false gap of about 1 eV. In later tests with the DFT code on ScAs and WSi₂, whose bands overlap by over 1 eV, it had the right signs, and missed their small coefficients by up to 7 μV/K. In our tests on 16 doped crystals with gaps under 1 eV in r²SCAN, it missed 66 measured coefficients by 20 μV/K in the median, and nine in ten by under 70."}, "notes": ["BoltzTraP2 interpolated the bands from 295 k-points that symmetry leaves distinct, and misses further points near the edges by about 6 meV.", "Each mass is that of one parabolic band with as many holes and the same conductivity or Seebeck coefficient. Those are of the holes alone, and count the undoped crystal's own among them.", "The values without an axis are for grains of all orientations side by side. In so low a symmetry the axes are the conductivity's principal ones, which are found anew at each doping and temperature.", "While one sign of carrier conducts, the coefficient depends on how the relaxation time changes with energy, and not on its length. The second set of values has scattering in proportion to the density of states, which in doped crystals missed measurements by more, nearly always falling short, and sometimes had the wrong sign.", "Doping only moves the Fermi level in the static crystal's bands, which is crude at 10²¹ per cm³. Phonon drag and polarons are left out, and whether the crystal can be so doped or so heated isn't calculated."], "caution": "Some of these results are doubtful; see the notes after them.", "values": {"seebeck_coefficient_microvolt_per_K": null}, "structure": {"cell": {"a": 7.459, "b": 12.968, "c": 7.46, "beta": 109.43}, "sites": [["Hg", "4a", 0, 0.0798, 0], ["Hg", "4a", 0.0254, 0.2373, 0.5075], ["Hg", "4a", 0.0299, 0.3971, 0.0336], ["Te", "4a", 0.3967, 0.0842, 0.1377], ["S", "4a", 0.3907, 0.2595, 0.6401], ["S", "4a", 0.392, 0.4174, 0.1359]], "relaxed_in": "r²SCAN+rVV10", "starting_structure": "a calculated one from the Alexandria database"}, "ground_state": {"method": "r²SCAN+rVV10", "program": "dft", "energy_above_hull_meV_per_atom": 43, "magnetic_order": "none"}, "notes_on_the_results": {"notes": ["The fit to HSE06's levels misses by more than our check allows. So the figures are only a guide, and aren't counted as this crystal's values.", "The bands are r²SCAN's, corrected by a fit to HSE06's own levels at 62 k-points. Near the edges the fit misses a point that is left out of it by about 52 meV, on average.", "The bands have next to no gap or overlap, against next to no gap or overlap in r²SCAN with spin–orbit coupling. A narrow gap or an overlap can change much with the method, and these results with it. HSE06 was made self-consistent on a thin k-mesh, which can widen a narrow gap by about 0.05 eV.", "Within 0.3 eV of their top, the valence bands have maxima at a point near k = (0, 0.1, 0) (2 valleys, in one spin–orbit branch), at Γ (one valley, in one spin–orbit branch, 0.02 eV lower) and at Γ (one valley, 0.23 eV lower). Here k is in the reciprocal axes of the conventional cell. Near the valence band's top the fit misses one of HSE06's own levels by 134 meV, so a valley there may be only the fit's, and the holes' masses and coefficients may be well off. Valleys with a barrier of under 15 meV between them count as one. Where the coupling parts the spins, a valley that is named for a point may lie beside it.", "If the real crystal has a gap, even HSE06 may leave it too narrow or closed, since the structure was relaxed without one, which can move the bonds that set it.", "The undoped crystal's own electrons and holes change the coefficient by 10 μV/K or more up to 10¹⁹ per cm³ at 300 K, up to 10¹⁹ at 600 K and up to 10²⁰ at 900 K, and the second set's often at heavier doping and lower temperature too. Those values, of which some even have their sign reversed, hang on the gap, and on giving electrons and holes the same relaxation time.", "The undoped values hang on the gap, and the coefficient above all on the assumption that electrons and holes have the same relaxation time. At 900 K the two sets disagree even in its sign, so the bands alone don't settle it.", "The highest power factor is sought among the dopings of 10¹⁷ to 10²¹ per cm³ that give the coefficient the carriers' own sign, and leave the Fermi level within 0.5 eV of the gap. At 300 and 600 K its coefficient is under 100 μV/K in size, so the carriers' own conduction of heat would leave a poor thermoelectric.", "The remaining notes are on the crystal's structure and ground state.", "The ground state's bands, in r²SCAN+rVV10, touch or overlap only slightly, and that functional can close a real gap."]}, "run_times": {"this_property": ["r²SCAN single point, 2 runs (12 atoms): 14 s (3×3×3 k-mesh) and 5.9 min (288 k-points) on 4 vCPUs.", "r²SCAN single point with band energies (12 atoms, 135 k-points, bands at 211 k-points): 4 s on one H100 GPU.", "r²SCAN single point with band energies, 2 runs (12 atoms, 135 k-points): 24 s (bands at 16 k-points) and 31 s (bands at 15 k-points) on 4 vCPUs (AMD EPYC 9R45).", "r²SCAN+SOC single point with band energies, 9 runs (12 atoms, 180 k-points): from 52 s (bands at 8 k-points) to 1.7 min (bands at 69 k-points) on 16 vCPUs (AMD EPYC), summing to 12 min.", "Gaussian-process model of a hybrid's correction to the bands, 5 runs: 2 to 3 s each on 4 vCPUs (AMD EPYC), summing to 11 s.", "HSE06+SOC single point with band energies, 8 runs (12 atoms, 18 k-points, light settings): from 1.8 min to 2.1 min (both of those: bands at 6 k-points) on 32 vCPUs (AMD EPYC), summing to 16 min.", "BoltzTraP2, band interpolation and Boltzmann transport (12 atoms, 12 bands, 295 irreducible k-points): 16 s on 4 vCPUs (AMD EPYC).", "BoltzTraP2, band interpolation and search for valleys (12 atoms, 12 bands, 295 irreducible k-points): 14 s on 4 vCPUs (AMD EPYC).", "Together these used 12 vCPU-hours and 4 s of an H100."]}}